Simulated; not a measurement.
{"material": "amorphous SiO₂/largely crystalline HfO₂ with an oxide layer of Lu, at 3.6×10¹⁴ cations/cm²", "family": "thinner and thicker dipole layers between amorphous silica and largely crystalline hafnia", "design": {"dopant": "Lu", "codopant": null, "share": 50, "cations": 4}, "added_cations_1e14_per_cm2": {"Lu": 3.63}, "method": "Learned potentials made this structure. NEP89 quenched the two films, and PET-MAD relaxed them, and then, with every mass set to 25 u, melted the middle of the stack at 5000 K, held it at 3200 K for 4.5 ps, cooled it to 1400 K in 9 ps and then to 100 K, and relaxed it. r²SCAN at 500 eV (PAW, Γ point, dipole correction) then relaxed it for up to 12 steps, towards 0.12 eV/Å. Atoms tagged 0 stayed where the potentials put them, and those tagged 2 moved as one body. The undoped stacks' and crystalline oxides' values were calculated beforehand in the DFT code, with the same PAW files. A threshold shift is the vacuum step of a blank, which is the same stack with a layer of HfO₂, less this stack's. The blank's layer has as many cations as this one. What HSE06 adds to the blank is taken from a blank with eight. No cell was tested for whether bonds still join the silica to the hafnia.", "check_against_measurements": "At this dose the method failed its check. With La, Al and Y, mean shifts from the blank were 0.165 V off, where predicting no shift gives 0.166, though the three came out in the measured order. From the stack with no layer, which wasn't the check's zero, they were 0.05 V off. The measured values were interpolated or scaled from other doses, and the other elements and quantities are unchecked at this one. No measured shift was compared for Lu.", "limits": "There is no silicon channel, gate metal or fixed charge, and the layer was put at the interface by hand. The potentials have no explicit long-range electrostatics. PET-MAD's energies favour large dipoles more than r²SCAN's do, so it probably exaggerates differences between layers. The slab's free faces can set its gap. The melt's height is fixed by an assumed volume for each oxide, which the added thickness mostly repeats.", "note": "This is one small glass. Its step scatters from glass to glass by 0.6 to 1.2 V, depending on the layer, so only the mean of many is a prediction. A state's shares are as the DFT code divides it among the atoms, and another division would give other shares.", "zero_of_the_shifts": "The blank only adds HfO₂ to HfO₂, which should shift nothing, yet its vacuum step lies 0.21 ± 0.05 V from that of the stack with no layer, for an unknown cause. So the zero of these shifts is unsure by about that much, and those from the blank were mostly more negative than the measured ones. This layer's mean shift is negative from the blank and positive from the stack with no layer, so the calculation doesn't show which way it moves a threshold.", "threshold_shift_of_all_cells_V": {"mean": -0.047, "standard_error": 0.087, "cells": 128, "mean_from_the_stack_with_no_layer": 0.166}, "r2SCAN": {"vacuum_step_hafnia_less_silica_eV": -1.548, "slab_gap_eV": 4.349, "highest_filled_state_shares": {"O": 0.86, "Si": 0.01, "Hf": 0.02, "Lu": 0.1}, "lowest_empty_state_shares": {"O": 0.4, "Si": 0.0, "Hf": 0.6, "Lu": 0.0}, "threshold_shift_V": 1.223, "largest_force_left_eV_per_angstrom": 0.097, "dopants": {"Lu": {"effective_coordination_number": 4.66, "oxygen_bond_angstrom": 2.152, "share_of_its_oxygens_on_Si": 0.5, "share_of_its_oxygens_on_Hf": 0.56}}, "Si_O_Si_bridges": 42, "oxygens_on_one_Si": 11, "O_O_bonds": 0}, "structure_from_the_learned_potentials": {"cell_angstrom": [10.5, 10.5, 28.0], "elements": "O Si O O O O Si O O O Si O O O Si O O Si O Si O Si O O O Si O Si Si O Si Si O O O O Si O O O O O Si O O O O O Si Si Si Si O O O O O O O O Si O O Si Si Si O O Si O Si O Hf O O O Hf Hf Hf O O O Hf Hf O O O Hf Hf O O Hf O O O O Hf O O Hf Hf Hf O O O O O O Hf O Hf O O O O O Hf O Hf Hf O Hf O Hf O O O O O O Hf O Hf O O O O O Hf Hf O O O O Lu O O O Lu O O Lu Lu O", "tags": "1010111101100101101110101000101111011100001000010010101001000001011011002222222111221221121211111221122211222111212121212121212122112212121112111111111111", "positions_angstrom": [[0.876, 6.591, 12.975], [9.276, 6.598, 8.78], [10.128, 10.003, 11.254], [2.996, 5.014, 5.062], [4.585, 1.125, 10.386], [8.157, 0.697, 13.796], [6.912, 4.527, 15.406], [2.604, 3.022, 13.612], [1.563, 6.036, 6.793], [8.45, 6.337, 10.148], [1.306, 2.654, 12.822], [9.256, 2.443, 7.347], [2.486, 1.594, 8.787], [7.358, 8.024, 11.977], [8.118, 1.306, 7.236], [9.435, 4.132, 17.349], [9.444, 2.385, 10.233], [5.619, 5.34, 8.334], [2.24, 0.091, 11.019], [3.189, 0.53, 9.819], [1.405, 9.118, 13.017], [3.418, 9.474, 7.317], [1.553, 3.982, 17.139], [8.483, 7.932, 8.261], [8.197, 3.826, 14.699], [4.455, 5.193, 5.765], [5.246, 6.572, 5.403], [1.819, 4.564, 6.13], [0.538, 8.009, 13.813], [4.248, 5.209, 7.423], [9.825, 3.971, 14.796], [0.26, 3.402, 10.205], [5.333, 3.134, 11.867], [5.593, 4.323, 14.566], [0.328, 7.123, 8.726], [6.563, 5.518, 11.921], [0.99, 10.328, 12.015], [0.085, 4.916, 10.844], [0.644, 3.569, 8.634], [4.739, 2.2, 7.48], [10.146, 8.079, 6.352], [4.772, 8.794, 6.741], [7.794, 6.548, 11.632], [6.522, 4.073, 7.814], [7.016, 1.912, 6.202], [3.622, 9.763, 8.919], [6.17, 6.789, 7.861], [0.036, 2.664, 15.344], [5.922, 2.996, 6.723], [5.887, 7.631, 6.488], [7.852, 2.081, 10.008], [8.675, 8.676, 6.836], [0.067, 3.901, 13.172], [8.685, 10.321, 6.884], [0.775, 1.148, 12.98], [0.257, 4.085, 6.027], [2.465, 3.141, 6.651], [7.232, 3.544, 10.237], [2.119, 8.528, 7.17], [7.323, 1.287, 8.651], [10.026, 3.853, 7.48], [3.101, 0.407, 6.584], [5.366, 3.873, 5.463], [6.048, 4.328, 11.005], [0.922, 7.451, 7.232], [5.537, 1.466, 11.624], [1.405, 2.831, 11.183], [9.201, 5.213, 7.881], [10.421, 5.434, 12.383], [5.188, 5.09, 9.858], [3.167, 1.871, 7.331], [7.318, 8.254, 5.998], [9.702, 2.378, 21.408], [8.347, 9.382, 22.868], [3.096, 5.878, 22.878], [8.346, 5.877, 22.87], [9.715, 5.877, 21.401], [7.045, 4.125, 22.507], [9.714, 9.379, 21.4], [4.129, 2.276, 19.252], [6.891, 2.48, 19.079], [6.387, 9.388, 15.509], [1.8, 7.627, 22.508], [7.052, 7.628, 22.499], [9.444, 7.487, 17.187], [8.288, 0.642, 20.918], [5.897, 2.38, 22.936], [5.432, 2.311, 17.667], [3.01, 7.57, 18.852], [3.038, 4.12, 20.927], [0.967, 8.129, 15.414], [1.792, 0.63, 22.515], [3.949, 0.576, 17.208], [6.49, 0.294, 17.881], [7.131, 1.141, 11.175], [6.632, 7.974, 17.814], [0.208, 9.223, 16.92], [0.644, 2.378, 22.938], [5.567, 4.126, 21.123], [2.64, 0.531, 18.716], [8.282, 7.496, 18.848], [4.462, 5.878, 21.406], [0.319, 4.125, 21.125], [5.907, 5.883, 22.928], [4.174, 7.521, 17.145], [6.758, 4.015, 17.016], [3.051, 7.63, 20.924], [5.566, 0.632, 21.124], [4.45, 2.379, 21.415], [9.49, 5.863, 19.293], [8.135, 4.093, 18.803], [9.506, 2.371, 19.295], [5.908, 9.376, 22.93], [6.99, 5.78, 18.939], [5.577, 7.63, 21.112], [1.635, 9.002, 18.467], [7.045, 0.631, 22.507], [5.836, 1.818, 15.727], [4.462, 9.38, 21.407], [7.544, 0.664, 15.561], [3.088, 2.381, 22.896], [5.23, 9.37, 17.187], [8.289, 4.119, 20.919], [2.786, 4.068, 18.726], [0.655, 5.882, 22.932], [4.33, 5.927, 19.283], [3.096, 9.381, 22.88], [1.005, 0.555, 17.209], [0.318, 0.632, 21.124], [3.037, 0.642, 20.929], [0.198, 2.452, 17.367], [10.188, 5.476, 15.171], [1.794, 4.125, 22.514], [8.339, 2.38, 22.887], [6.927, 6.129, 15.813], [0.329, 7.629, 21.115], [4.34, 4.135, 17.416], [8.302, 7.63, 20.914], [8.182, 0.801, 18.824], [5.544, 5.918, 17.58], [9.165, 9.438, 19.12], [0.654, 9.375, 22.931], [8.716, 1.56, 17.045], [1.827, 5.981, 18.697], [8.062, 7.921, 15.393], [5.184, 0.884, 13.033], [8.968, 9.731, 16.147], [1.67, 2.301, 18.938], [4.573, 2.608, 14.116], [8.916, 5.898, 12.634], [9.442, 8.361, 13.76], [8.375, 9.825, 12.283], [0.264, 5.724, 17.213], [4.182, 9.367, 19.218]]}, "structure_after_r2SCAN": {"cell_angstrom": [10.5, 10.5, 28.0], "elements": "O Si O O O O Si O O O Si O O O Si O O Si O Si O Si O O O Si O Si Si O Si Si O O O O Si O O O O O Si O O O O O Si Si Si Si O O O O O O O O Si O O Si Si Si O O Si O Si O Hf O O O Hf Hf Hf O O O Hf Hf O O O Hf Hf O O Hf O O O O Hf O O Hf Hf Hf O O O O O O Hf O Hf O O O O O Hf O Hf Hf O Hf O Hf O O O O O O Hf O Hf O O O O O Hf Hf O O O O Lu O O O Lu O O Lu Lu O", "tags": "1010111101100101101110101000101111011100001000010010101001000001011011002222222111221221121211111221122211222111212121212121212122112212121112111111111111", "positions_angstrom": [[0.964, 6.482, 13.014], [9.276, 6.598, 8.78], [10.168, 9.929, 11.316], [2.996, 5.014, 5.062], [4.6, 1.119, 10.387], [8.285, 0.54, 13.932], [7.146, 4.267, 15.535], [2.779, 2.891, 13.561], [1.563, 6.036, 6.793], [8.524, 6.315, 10.184], [1.446, 2.56, 12.804], [9.256, 2.443, 7.347], [2.486, 1.594, 8.787], [7.442, 7.922, 12.058], [8.118, 1.306, 7.236], [9.674, 3.846, 17.468], [9.489, 2.312, 10.235], [5.619, 5.34, 8.334], [2.265, 0.054, 11.014], [3.202, 0.528, 9.82], [1.506, 9.034, 13.012], [3.418, 9.474, 7.317], [1.805, 3.702, 17.271], [8.483, 7.932, 8.261], [8.447, 3.63, 14.812], [4.455, 5.193, 5.765], [5.246, 6.572, 5.403], [1.819, 4.564, 6.13], [0.66, 7.917, 13.823], [4.248, 5.209, 7.423], [10.07, 3.779, 14.907], [0.3, 3.337, 10.212], [5.396, 3.082, 11.872], [5.83, 4.061, 14.688], [0.328, 7.123, 8.726], [6.642, 5.438, 11.932], [1.05, 10.256, 12.038], [0.121, 4.819, 10.908], [0.644, 3.569, 8.634], [4.739, 2.2, 7.48], [10.146, 8.079, 6.352], [4.772, 8.794, 6.741], [7.883, 6.457, 11.686], [6.522, 4.073, 7.814], [7.016, 1.912, 6.202], [3.622, 9.763, 8.919], [6.17, 6.789, 7.861], [0.294, 2.472, 15.439], [5.922, 2.996, 6.723], [5.887, 7.631, 6.488], [7.892, 2.038, 10.019], [8.675, 8.676, 6.836], [0.225, 3.793, 13.248], [8.685, 10.321, 6.884], [0.872, 1.076, 13.004], [0.257, 4.085, 6.027], [2.465, 3.141, 6.651], [7.285, 3.507, 10.228], [2.119, 8.528, 7.17], [7.323, 1.287, 8.651], [10.026, 3.853, 7.48], [3.101, 0.407, 6.584], [5.366, 3.873, 5.463], [6.095, 4.277, 11.001], [0.922, 7.451, 7.232], [5.575, 1.428, 11.615], [1.47, 2.756, 11.167], [9.201, 5.213, 7.881], [10.499, 5.318, 12.451], [5.231, 5.066, 9.868], [3.167, 1.871, 7.331], [7.318, 8.254, 5.998], [9.944, 2.064, 21.534], [8.59, 9.068, 22.994], [3.339, 5.564, 23.004], [8.589, 5.564, 22.995], [9.957, 5.563, 21.527], [7.288, 3.812, 22.633], [9.957, 9.065, 21.525], [4.369, 1.965, 19.38], [7.136, 2.171, 19.201], [6.61, 9.087, 15.637], [2.042, 7.314, 22.634], [7.294, 7.315, 22.625], [9.693, 7.209, 17.305], [8.531, 0.328, 21.044], [6.14, 2.066, 23.062], [5.67, 2.003, 17.797], [3.25, 7.268, 18.98], [3.281, 3.807, 21.053], [1.125, 8.01, 15.411], [2.035, 0.316, 22.641], [4.186, 0.265, 17.35], [6.744, -0.002, 17.986], [7.176, 1.095, 11.186], [6.861, 7.694, 17.992], [0.429, 8.962, 17.022], [0.887, 2.064, 23.063], [5.81, 3.812, 21.249], [2.872, 0.226, 18.84], [8.528, 7.197, 18.973], [4.705, 5.565, 21.531], [0.561, 3.812, 21.251], [6.149, 5.57, 23.054], [4.417, 7.21, 17.275], [6.998, 3.716, 17.129], [3.294, 7.316, 21.049], [5.809, 0.318, 21.249], [4.693, 2.066, 21.54], [9.74, 5.56, 19.412], [8.378, 3.78, 18.924], [9.754, 2.068, 19.412], [6.15, 9.063, 23.055], [7.248, 5.474, 19.052], [5.82, 7.316, 21.237], [1.884, 8.687, 18.547], [7.288, 0.317, 22.632], [6.016, 1.53, 15.838], [4.704, 9.066, 21.533], [7.739, 0.387, 15.708], [3.331, 2.067, 23.022], [5.47, 9.057, 17.317], [8.532, 3.805, 21.045], [3.03, 3.758, 18.862], [0.898, 5.568, 23.058], [4.586, 5.632, 19.417], [3.338, 9.067, 23.005], [1.238, 0.276, 17.33], [0.561, 0.319, 21.25], [3.28, 0.328, 21.054], [0.442, 2.17, 17.462], [10.434, 5.273, 15.322], [2.036, 3.812, 22.64], [8.581, 2.066, 23.013], [7.16, 5.863, 15.966], [0.572, 7.315, 21.24], [4.581, 3.833, 17.553], [8.544, 7.317, 21.04], [8.433, 0.503, 18.941], [5.781, 5.622, 17.718], [9.419, 9.136, 19.25], [0.897, 9.062, 23.056], [8.95, 1.291, 17.164], [2.077, 5.672, 18.864], [8.301, 7.656, 15.488], [5.254, 0.787, 13.009], [9.176, 9.462, 16.277], [1.91, 2.002, 19.056], [4.712, 2.4, 14.25], [8.986, 5.777, 12.703], [9.563, 8.248, 13.795], [8.409, 9.743, 12.352], [0.499, 5.441, 17.39], [4.425, 9.054, 19.351]]}, "run_times": ["melt and quench of 2 cells with the learned potential PET-MAD, 64 runs (154 atoms): 1,735 to 4,875 s each on 4 vCPUs (AMD EPYC, Intel Xeon).", "r²SCAN relaxation, 128 runs (154 atoms): 93 to 988 s each on 16 vCPUs (AMD EPYC, Intel Xeon).", "HSE06 single point, 4 runs (154 atoms): 385 to 633 s each on 16 vCPUs (AMD EPYC, Intel Xeon)."]}